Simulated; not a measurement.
{"formula": "Co2NiCu", "space_group": "R3m", "property": "magnetic ground state among collinear orders", "method": {"name": "r²SCAN", "program": "dft", "known_error": "On metals of V to Ni other than oxides and halides in our tests, it told rightly whether a magnet has a net moment or is an antiferromagnet in 82 of 96, made strong magnets' net moments 14% too large on average, and gave moments to 13 of 22 that have no magnetic order. Its competing phases and elements may have used any of our builds. Put on one zero, their energies agreed within 0.13 meV per atom in nine of ten, but about one magnetic run in fifty ended in another state."}, "notes": ["The moments are spins alone, and a site's is that within a sphere whose radius is about 0.4 of its atom's shortest bond.", "A label such as Co1 counts that element's sites, in the structure's order.", "r²SCAN puts the magnetic metals Cr, Fe and Co too low in energy beside many of their compounds, so one that has been made can seem unstable, most of all where that element is among its competing phases.", "Plain r²SCAN's moments in the antiferromagnetic metals that we tested were about right where the measured ones are large, but 1 to 2 μB too high where those are about 2 μB or less. Plain r²SCAN also gives moments, small or large, to many metals that have no magnetic order."], "caution": "Some of these results are doubtful; see the notes after them.", "values": {"magnetic_order": "antiferromagnetic", "kind_of_order_is_decided_in_this_method": false, "net_moment_μB_per_formula_unit": 0.0, "site_moments_μB": {"Co1": [1.89, -1.89], "Co2": [1.94, -1.94], "Ni": [0.69, -0.69]}, "list_of_orders": [{"order": "the ground state's order (spins opposed in none of the Co1–Co2 pairs at 2.43 Å and all of the Co1–Ni pairs at 4.41 Å)", "energy_meV_per_magnetic_atom": -1.8}, {"order": "parallel spins", "energy_meV_per_magnetic_atom": 0}, {"order": "spins opposed in 1/6 of the Co1–Co2 pairs at 2.43 Å and 1/3 of the Co1–Ni pairs at 4.41 Å (0.3 to 0.5 μB on Ni)", "energy_meV_per_magnetic_atom": 127}, {"order": "spins opposed in all of the Co1–Co2 pairs at 2.43 Å and all of the Co1–Ni pairs at 4.41 Å", "energy_meV_per_magnetic_atom": 133}]}, "structure": {"cell": {"a": 2.477, "c": 24.478}, "sites": [["Co", "3a", 0, 0, 0], ["Co", "3a", 0, 0, 0.2529], ["Ni", "3a", 0, 0, 0.5041], ["Cu", "3a", 0, 0, 0.7529]], "relaxed_in": "r²SCAN", "starting_structure": "a calculated one from the Alexandria database"}, "ground_state": {"method": "r²SCAN", "program": "dft", "energy_above_hull_meV_per_atom": 71}, "notes_on_the_results": {"notes": ["By their coarse meshes of k-points, the list's energies can be several meV off.", "The magnetic order is undecided, since the lowest states are too close to rank with confidence. One of them has a net moment of 4.2 μB per formula unit, and the values are for another. Spins are parallel out to 4.29 Å, and opposed in all of the Co1–Ni pairs at 4.42 Å and in none at 4.90 Å. The spins form (001) layers 2.0 to 4.2 Å apart, three up and three down.", "This is the lowest state found from 17 collinear starts. The list's distances and energies, per Co or Ni atom, are from rougher runs with fewer k-points, on the structure relaxed from parallel spins. With the two compared states relaxed and with the full k-points, this state lies 0.5 meV per Co or Ni atom below parallel spins. The list leaves out further states, from +138 up."]}}